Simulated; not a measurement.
{"formula": "Na2Y2B2TeO10", "space_group": "P2_1/c", "property": "electronic permittivity and Born charges", "method": {"name": "HSE06 perturbation theory, with the ions held, on the structure from r²SCAN", "program": "dft", "known_error": "In our tests of HSE06 on 19 crystals without moments, the electronic permittivity was typically 2% from the measured one, and at worst 35% too low."}, "notes": ["The indices and the reflectance, at normal incidence, hold well below the gap and above the vibrations, and the polarisability is by Clausius and Mossotti's relation. A single permittivity is a mean over directions, and the single index and the reflectance follow from the mean electronic permittivity. The principal indices are listed lowest first, and the birefringence is their spread.", "Tensors have x along a and y in the plane of a and b, and a Born tensor is that of the atom at its site's listed position, with a row for each direction of the field. An element's sites are numbered in the structure's order.", "The structure's stability wasn't tested in HSE06.", "The values leave out spin–orbit coupling.", "The remaining notes are on the crystal's structure and ground state.", "The gap in r²SCAN is typically 20 to 30% too narrow, by our tests."], "structure": {"cell": {"a": 6.29, "b": 9.968, "c": 6.743, "beta": 104.03}, "sites": [["Na", "4e", 0.4122, 0.1098, 0.8331], ["Y", "4e", 0.1262, 0.6667, 0.0229], ["B", "4e", 0.3373, 0.1, 0.3708], ["Te", "2a", 0, 0, 0], ["O", "4e", 0.0086, 0.1492, 0.8237], ["O", "4e", 0.1595, 0.6156, 0.3639], ["O", "4e", 0.2013, 0.0609, 0.4907], ["O", "4e", 0.2914, 0.0592, 0.1635], ["O", "4e", 0.4824, 0.6751, 0.0589]], "relaxed_in": "r²SCAN", "starting_structure": "a measured one from the Crystallography Open Database"}, "values": {"electronic_permittivity": 3.05, "refractive_index": 1.75, "principal_refractive_indices": [1.739, 1.744, 1.758], "birefringence": 0.019, "reflectance_below_the_gap": 0.074, "electronic_polarisability_Å3_per_formula_unit": 19.9, "electronic_permittivity_tensor": [[3.03, 0, 0.02], [0, 3.04, 0], [0.02, 0, 3.08]], "born_charges_e": [{"site": "Na", "mean": 1.14, "tensor": [[1.25, -0.01, -0.01], [0.03, 1.07, 0.04], [-0.03, -0.01, 1.1]]}, {"site": "Y", "mean": 3.76, "tensor": [[3.67, 0.06, -0.33], [-0.13, 3.83, 0.06], [-0.04, 0.03, 3.78]]}, {"site": "B", "mean": 2.25, "tensor": [[2.68, 1.23, 0.34], [0.78, 1.35, 0.44], [-0.25, 0.43, 2.7]]}, {"site": "Te", "mean": 4.95, "tensor": [[4.28, -0.29, 0.24], [-0.21, 5.22, 0.03], [0.22, 0.09, 5.34]]}, {"site": "O1", "mean": -2.01, "tensor": [[-1.26, 0.08, 0.21], [0.19, -2.32, 0.28], [0.1, 0.35, -2.45]]}, {"site": "O2", "mean": -1.96, "tensor": [[-1.49, -0.37, 0.39], [-0.25, -2.14, 0.21], [0.4, 0.25, -2.25]]}, {"site": "O3", "mean": -1.91, "tensor": [[-2.38, -0.16, 0.44], [-0.17, -1.74, 0.18], [0.49, 0.23, -1.6]]}, {"site": "O4", "mean": -1.77, "tensor": [[-1.58, -0.26, -0.58], [-0.19, -1.2, -0.46], [-0.3, -0.45, -2.54]]}, {"site": "O5", "mean": -1.98, "tensor": [[-3.04, 0.69, -0.57], [0.58, -1.48, 0.25], [-0.48, 0.23, -1.41]]}]}, "ground_state": {"method": "r²SCAN", "program": "dft", "energy_above_hull_meV_per_atom": 0, "magnetic_order": "none"}, "run_times": {"this_property": ["HSE06 single point (34 atoms, 8 k-points): 19 s on 16 vCPUs (Intel Xeon).", "HSE06 DFPT permittivity and Born charges with their ground state (34 atoms, 8 k-points, further k-points of its own for the field's response): 79 s on 16 vCPUs (AMD EPYC).", "Together these used 26 vCPU-minutes."]}}